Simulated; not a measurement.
{"material": "amorphous Ge₄₄Se₂₈Te₂₈", "nominal_atomic_percent": {"Ge": 44.0, "Se": 28.0, "Te": 28.0}, "how_its_cells_were_made": "A learned potential (a NEP) cooled 6 melts of about 100 atoms (starting temperature 1200 K) at 0.7 K/ps, under 0.3 GPa, and another, PET-MAD, annealed them. VASP, in r²SCAN+rVV10 without spin, then relaxed each glass's atoms and volume at 0 K. The melts were cooled under a load, which was chosen to bring six trial glasses near their measured densities. So fast a quench leaves more disorder than a real glass has, and the composition may really crystallise or unmix.", "cell": "Number 2 of 6. One cell's values scatter about the glass's.", "atoms_in_the_cell": {"Ge": 44, "Se": 28, "Te": 28}, "structure": {"method": "A learned potential's quench, last relaxed in r²SCAN+rVV10 by our DFT code.", "cubic_cell_side_angstrom": 14.353, "positions_angstrom": {"Ge": [[0.82, 4.73, 13.32], [6.5, 14.07, 14.18], [6.02, 2.05, 7.89], [1.06, 14.29, 9.26], [11.02, 14.06, 5.03], [12.03, 9.39, 8.72], [4.13, 7.11, 5.71], [10.62, 9.69, 12.17], [9.28, 2.57, 13.0], [3.25, 8.08, 11.67], [10.69, 7.7, 5.69], [7.28, 13.83, 5.58], [14.2, 2.31, 12.59], [0.41, 1.19, 1.41], [4.88, 7.67, 1.9], [0.91, 3.12, 8.51], [12.63, 0.65, 11.1], [3.94, 1.53, 9.31], [0.35, 2.72, 4.98], [11.53, 5.92, 12.76], [9.12, 7.42, 9.95], [7.81, 4.91, 9.87], [3.81, 2.8, 13.87], [0.62, 7.09, 6.76], [11.31, 11.65, 14.09], [12.77, 11.83, 8.69], [7.23, 3.39, 11.81], [11.03, 11.9, 3.49], [5.74, 5.35, 6.61], [13.86, 10.12, 1.94], [8.16, 5.12, 6.2], [6.23, 9.8, 13.45], [9.29, 4.59, 3.93], [2.4, 6.68, 9.65], [8.78, 11.44, 0.17], [13.68, 13.38, 1.94], [7.06, 3.52, 1.19], [4.05, 10.57, 14.28], [2.51, 10.95, 9.08], [1.12, 6.87, 3.01], [6.04, 11.83, 2.57], [12.82, 6.82, 10.96], [0.99, 8.19, 0.7], [5.54, 10.45, 5.81]], "Se": [[8.91, 1.02, 4.91], [0.22, 11.88, 0.35], [9.84, 10.03, 9.81], [2.26, 1.32, 7.38], [0.8, 8.4, 8.73], [11.53, 9.8, 6.2], [12.92, 2.2, 0.34], [8.79, 7.31, 7.1], [8.02, 13.13, 1.81], [13.56, 12.0, 3.9], [9.62, 7.32, 12.68], [5.51, 5.21, 9.04], [9.22, 2.54, 1.03], [11.31, 13.62, 1.62], [7.26, 11.76, 12.57], [0.45, 5.48, 10.86], [2.52, 3.09, 10.42], [4.4, 12.81, 0.72], [11.15, 3.71, 12.0], [5.36, 1.79, 1.36], [13.2, 12.64, 10.9], [7.7, 9.37, 0.92], [6.95, 4.91, 3.07], [3.14, 9.53, 1.92], [1.79, 2.25, 2.98], [11.52, 9.76, 1.3], [11.32, 6.39, 9.16], [6.35, 14.02, 7.75]], "Te": [[8.57, 3.08, 8.03], [3.64, 12.18, 5.33], [5.91, 8.1, 11.52], [9.99, 7.17, 3.33], [12.16, 1.93, 4.26], [6.15, 8.36, 4.33], [0.82, 8.74, 4.79], [8.31, 0.08, 10.12], [5.36, 1.57, 11.96], [10.06, 0.17, 12.24], [13.22, 6.05, 0.35], [0.7, 12.34, 7.38], [2.42, 10.54, 12.3], [5.08, 2.95, 5.67], [2.94, 6.52, 13.81], [3.52, 13.39, 10.24], [12.33, 1.47, 8.55], [3.51, 5.74, 3.32], [12.59, 5.78, 6.38], [5.14, 14.04, 3.98], [4.77, 9.65, 8.15], [6.55, 5.15, 13.62], [1.9, 0.7, 13.61], [2.14, 4.97, 6.8], [13.55, 5.07, 3.83], [13.25, 9.21, 11.74], [7.99, 11.36, 5.47], [10.86, 13.55, 7.79]]}}, "density": {"method": "The volume that VASP's r²SCAN+rVV10 gave after the learned potential's quench.", "known_error": "It was about 4% under the measured density in 32 chalcogenide glasses and films.", "g_per_cm3": 5.04}, "thermal_conductivity": {"method": "Calculated by the harmonic theory of Allen and Feldman, in r²SCAN+rVV10 without spin, by our plane-wave PAW DFT code. That relaxed the cell's atoms again at its volume, to 0.003 eV/Å, and found its force constants by perturbation theory, at 300 eV and Γ. They were interpolated to 4×4×4 wavevectors, with the long-ranged forces of the Born charges. A mode's diffusivity sums its couplings to the others by the heat flux, and we gave that sum's delta function a Gaussian's standard deviation of 0.36 meV, which is four spacings of the lower half of the modes. The modes have Bose–Einstein statistics, and the structure is frozen at every temperature. Anharmonicity, the long free paths of sound waves, any electrons' heat and a film's interfaces are left out.", "known_error": "It usually reads low, and it failed its check on changes. For about 35 chalcogenide glasses and films at room temperature, it gave a median of about 0.75 of the measured value, and 0.6 to 1.15 for eight in ten. Most bulk selenides read about 0.7, as did Ge₂Sb₂Te₅, the best-measured film, while one laboratory's films and two Te-rich glasses mostly read high. It followed the changes among bulk Ge–Ga–Se glasses, but among like tellurides it did worse than assuming none. Other temperatures are unchecked, and many such glasses soften or crystallise below 600 K.", "at_300_k_w_per_m_k": 0.155, "along_x_y_and_z_at_300_k_w_per_m_k": [0.147, 0.164, 0.154], "by_temperature_w_per_m_k": {"100 K": 0.142, "150 K": 0.149, "200 K": 0.153, "250 K": 0.154, "300 K": 0.155, "400 K": 0.156, "500 K": 0.156, "600 K": 0.157}}, "dielectric_response": {"method": "Perturbation theory in r²SCAN+rVV10 by our DFT code, on one shifted k-point, with the ions' part from the harmonic modes at Γ. One soft mode can dominate that part in a cell.", "known_error": "These weren't checked against measurements, and defect levels in a quenched cell's gap can inflate them. In 99 chalcogenide cells the electronic constant was a median 6% above that of a method in VASP, and the static one 9%. In this cell, the program warned that the k-points may be too few for this response.", "electronic_dielectric_constant": 14.1, "static_dielectric_constant": 26.6, "mean_born_charges_e": {"Ge": 2.2, "Se": -2.14, "Te": -1.32}}, "run_times": ["r²SCAN+rVV10 relaxation, perturbation theory with a field and Allen–Feldman sums in our DFT code (100 atoms): 1,041 s on 16 vCPUs (AMD EPYC)."]}